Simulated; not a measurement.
{"formula": "Sr2GaBr", "space_group": "P2_1/m", "property": "optical response and colour of a metal", "method": {"name": "r²SCAN+rVV10", "program": "dft", "known_error": "In our tests on 21 metals, its reflectance near 633 nm missed the measured one by 4 percentage points in the median, but by 19 to 28 in copper, TiN and AuAl₂, and in an earlier test by 38 in VN."}, "notes": ["The spectrum is that of independent particles, without local fields or spin–orbit coupling. The free electrons' damping isn't calculated, but taken as 0.1 eV. The transitions between bands are smeared by 0.1 eV, and their lifetimes, which would smooth peaks and dips, are left out.", "A reflectance is a flat surface's at normal incidence, and the colour is that of its mirror reflection in daylight. They and ε are means over polarisations. The film is free-standing and has that mean ε, and the sunlight is AM1.5G. The sphere is far smaller than the wavelength, and a value for a range is a mean over photon energy."], "caution": "Some of these results are doubtful; see the notes after them.", "values": {"unscreened_plasma_energy_of_free_electrons_eV": null, "polarisation_of_plasmon_and_onset": "none, as they are those of the mean ε", "lowest_plasmon_eV": null, "interband_onset_eV": null, "reflectance_percent": {"450 nm": 39, "550 nm": 41, "633 nm": 43, "650 nm": 43}, "permittivity_at_633_nm": {"ε1": 2.9, "ε2": 12}, "interband_ε2": {"0.5 eV": 9.3, "0.75 eV": 13, "1 eV": 14, "1.25 eV": 15, "1.5 eV": 14, "2 eV": 12, "3 eV": 4.7, "5 eV": 3.1}, "colour_CIELAB": {"L*": 70, "a*": 2, "b*": 4, "C*": 5}, "sunlight_absorbed_by_an_opaque_piece_percent": 59, "daylight_through_a_10_nm_film_percent": 42, "width_of_hyperbolic_range_eV": 0.0, "absorption_of_a_small_sphere_in_water_um2_per_um3": {"400 to 700 nm": 27, "700 to 1350 nm": 6.3}, "mean_interband_ε2_from_800_to_2500_nm": 14}, "structure": {"cell": {"a": 6.324, "b": 4.451, "c": 9.137, "beta": 101.77}, "sites": [["Sr", "2e", 0.1705, 0.25, 0.1503], ["Sr", "2e", 0.312, 0.25, 0.6997], ["Ga", "2e", 0.6281, 0.25, 0.042], ["Br", "2e", 0.7753, 0.25, 0.5792]], "relaxed_in": "r²SCAN+rVV10", "starting_structure": "a calculated one from the Alexandria database"}, "ground_state": {"method": "r²SCAN+rVV10", "program": "dft", "energy_above_hull_meV_per_atom": 1, "magnetic_order": "none"}, "notes_on_the_results": {"notes": ["In this method it is a semimetal, whose few free carriers depend on how the Fermi level is smeared. Their plasma energy comes out about 0.4 eV (0.5 along b, 0.4 at 3° from c and 0.3 nearly perpendicular to the bc plane), which is too rough to count as a value, and the plasmon gets none either.", "Up to 8 eV, the mean ε₂ of the transitions between bands has local peaks of 16 at 1.4 eV and 3.5 at 6.6 eV. It is already over 1 at 0.3 eV, the lowest energy that is looked at, so no onset is given.", "At 633 nm, by axis, ε is −1.1 + 13i at 3° from a, −0.20 + 9.0i along b and 10 + 12i nearly perpendicular to the ab plane. Depending on the polarisation, the reflectance runs from 40 to 48%, a contrast of 8 points.", "The absorption of a small sphere of it in water has no strong, clear peak between 0.5 and 5 eV. The sphere's plasmon needs ε₁ near −3.5 and a small ε₂.", "From 1.79 eV to 3.83 eV, ε₁ is negative for one polarisation and positive for another, and that is the widest of several such stretches. But to count as hyperbolic it has to be larger in size than ε₂ in both, and no such range is 0.05 eV wide. Within that stretch it comes nearest at 2.98 eV, where ε is −2.5 + 5.0i at 49° from c and 2.0 + 4.1i along b.", "The remaining notes are on the crystal's structure and ground state.", "The ground state's bands, in r²SCAN+rVV10, touch or overlap only slightly, and that functional can close a real gap."]}, "run_times": {"this_property": ["r²SCAN+rVV10 single point with independent-particle optics (8 atoms, 240 k-points, 120-point k-mesh for the optics, 129 bands, k·p interpolation between the k-points): 26 s on 16 vCPUs (AMD EPYC)."]}}